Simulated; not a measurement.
{"formula": "Tl2BiP2S7", "space_group": "C2/c", "property": "relaxed structure and ground state", "method": {"name": "r²SCAN+D4", "program": "dft", "in_general": "The crystal is relaxed with density functional theory in a plane-wave PAW code, using r²SCAN+D4, with spin. That is r²SCAN, a meta-GGA functional, with the D4 correction for dispersion forces. DFT starts from a learned potential's guess (PET-MAD or PET-OMat) where that lies near the starting structure, and from the starting structure too where the guess goes far. A few collinear magnetic orders are tried wherever a moment survives, and the relaxation keeps the starting symmetry unless such an order lowers it. All this is at 0 K, for perfectly ordered crystals, without zero-point energy, spin–orbit coupling or a Hubbard U. D4 adds an attraction between pairs of atoms, whose strength goes by their elements, their numbers of neighbours and their estimated charges, and a term for triples. For many elements the pairs' strength can change abruptly with the number of neighbours, which put steps of up to 40 meV per atom in the energies of their measured crystals as we scaled the cells. Such steps turned up with Be, Na, Mg, K, Ca, Cr, Mn, Fe, Co, Ni, Rb, Sr, Tc, Ru, Pd, In, Sn, Cs, Ba, Eu, Re, Os, Tl and Pb, though seldom with some of them. Smaller ones, of up to about 7 meV per atom, also turned up with some of the other elements, most often Mo and W.", "caveats": ["Spin–orbit coupling, which is left out, may narrow this gap. In our tests on 266 insulators with bismuth, pooled over methods from PBE and r²SCAN to hybrids and G₀W₀, it took 0.45 eV off the gap in the median, and up to 1.7."]}, "notes": ["The dispersion term of r²SCAN+D4 can change abruptly with an atom's number of neighbours. As we scaled measured crystals' cells, this put steps of up to 13 meV per atom in the energies of some with Tl. We didn't check this crystal or its elements' references for such a step. One could make its cell and energy wrong."], "values": {"volume_Å3_per_atom": 25.91, "density_g_per_cm3": 4.83, "formation_energy_eV_per_atom": -0.49, "band_gap_eV": 2.32, "least_direct_gap_eV": 2.4, "magnetic_order": "none"}, "structure": {"cell": {"a": 23.114, "b": 6.722, "c": 18.675, "beta": 120.97}, "sites": [["Tl", "8f", 0.0112, 0.0294, 0.3839], ["Tl", "8f", 0.1852, 0.4895, 0.5254], ["Bi", "8f", 0.1615, 0.4505, 0.7438], ["P", "8f", 0.0493, 0.4749, 0.8097], ["P", "8f", 0.1627, 0.008, 0.1357], ["S", "8f", 0.0278, 0.477, 0.8998], ["S", "8f", 0.0977, 0.2231, 0.8068], ["S", "8f", 0.0992, 0.2285, 0.585], ["S", "8f", 0.1011, 0.2844, 0.306], ["S", "8f", 0.1057, 0.2577, 0.1018], ["S", "8f", 0.2175, 0.0338, 0.7635], ["S", "8f", 0.2296, 0.0154, 0.094]], "relaxed_in": "r²SCAN+D4", "starting_structure": "a measured one from the Crystallography Open Database", "before_relaxation": {"space_group": "C2/c", "cell": {"a": 22.964, "b": 6.694, "c": 18.472, "beta": 121.2}, "sites": [["Tl", "8f", 0.011, 0.0234, 0.3864], ["Tl", "8f", 0.1819, 0.4988, 0.5269], ["Bi", "8f", 0.1605, 0.4558, 0.7454], ["P", "8f", 0.0488, 0.4824, 0.8112], ["P", "8f", 0.1624, 0.0021, 0.1348], ["S", "8f", 0.0242, 0.4837, 0.8996], ["S", "8f", 0.0985, 0.2295, 0.8104], ["S", "8f", 0.0986, 0.2356, 0.5827], ["S", "8f", 0.1015, 0.2754, 0.3088], ["S", "8f", 0.1048, 0.252, 0.0982], ["S", "8f", 0.2168, 0.0349, 0.7642], ["S", "8f", 0.2305, 0.0085, 0.0931]]}}, "measured": ["Measured at 175 K: a = 22.964 Å, b = 6.694 Å, c = 18.472 Å and β = 121.20° (McGuire et al., Chemistry of Materials, 2005; COD 4000519). The relaxed volume is 2.4% larger. In the measured cell, the relaxed fractional coordinates put every atom within 0.12 Å of its measured place."], "notes_on_the_results": {"notes": ["Relaxed Tl₂BiP₂S₇: space group C2/c, 48 atoms in the primitive cell, 25.91 Å³ per atom, 4.83 g/cm³", "Neighbours: Tl1 has 9 S at 3.24 to 3.57 Å [1 more S at 3.99 Å]. Tl2 has 8 S at 3.16 to 3.78 Å [1 more S at 4.00 Å]. Bi has 7 S at 2.77 to 3.03 Å. P1 has 3 S (1 at 1.98, 1 at 2.04 and 1 at 2.05 Å) and 1 P at 2.22 Å. P2 has 4 S at 2.02 to 2.07 Å. S1 has 1 P at 1.98 Å and 3 Tl (1 at 3.16, 1 at 3.34 and 1 at 3.42 Å). S2 and S5 have 1 P at 2.02 to 2.05 Å, 1 Bi at 2.77 to 3.00 Å and 2 Tl at 3.24 to 3.56 Å. S3, S4 and S7 have 1 P at 2.04 to 2.06 Å, 1 Bi at 2.78 to 2.95 Å and 3 Tl at 3.25 to 3.78 Å. S6 has 1 P at 2.07 Å, 2 Bi at 2.92 and 3.03 Å and 1 Tl at 3.40 Å. The shortest Tl–P distance is 3.62 Å.", "DFT ends in this structure both from the starting structure and from a learned potential's guess.", "Formation energy: −0.490 eV per atom, from hcp Tl (space group P6_3/mmc), rhombohedral Bi (space group R-3m), black P (space group Cmce; measured enthalpies usually start from red P or else from white P, which lies higher) and orthorhombic S₈ (space group Fddd).", "Magnetism: no moments survive from a start with parallel spins.", "Band gap (r²SCAN+D4): 2.32 eV, indirect, from the zone-boundary point k = (0.5, 0.5, 0) to a point near k = (0.28, 0, −0.35). The least direct gap is 2.40 eV, at the zone-boundary point k = (1, 0, 0). Spin–orbit coupling, which is left out, may narrow this gap. In our tests on 266 insulators with bismuth, pooled over methods from PBE and r²SCAN to hybrids and G₀W₀, it took 0.45 eV off the gap in the median, and up to 1.7. Here k is in the reciprocal axes of the conventional cell."]}, "run_times": {"this_calculation": ["The learned potential PET-MAD, first guess at the structure, which DFT may not use (48 atoms): 35 s on 4 vCPUs (AMD EPYC).", "r²SCAN+D4 single point, 2 runs (48 atoms, 10 k-points, spin-polarised): 17 to 19 s each on 16 vCPUs (AMD EPYC).", "r²SCAN+D4 relaxation, 3 runs (48 atoms): from 23 s (9 k-points, 10 steps) to 43 s (10 k-points, 12 steps) on 16 vCPUs (AMD EPYC), summing to 89 s.", "r²SCAN+D4 single point with band energies, 2 runs (48 atoms, 10 k-points): 33 s (bands at 27 k-points) and 36 s (bands at 48 k-points) on 16 vCPUs (AMD EPYC).", "Together these used 54 vCPU-minutes."]}}